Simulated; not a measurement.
{"series": "Monolayers with Zr on the site of an anion", "what_changes": "the host", "about": "These values are gathered from the members' own records, and the series may have further members that aren't given here. A pair of members is compared in the methods that have both. The methods disagree on it if two put it in opposite orders, each by more than any stated margin, and it's otherwise too close to tell if one is within that margin. Signs are counted likewise. A percentage is null where the mean size is within the margin. Agreement between methods doesn't show that they're right.", "quantities": [{"quantity": "the neutral defect's formation energy, with every element from its own phase, in eV", "methods_and_checks": ["Plane-wave DFT, of single defects or pairs in free-standing monolayers, in cells of 72 to 252 sites at Γ, with no spin–orbit coupling. Each charge's lowest shape and spin was searched for, and charged cells are corrected to a lone defect. HSE06, r²SCAN+rVV10 and rev-vdW-DF2 are relaxed on their own lattices. The screened hybrid, whose exact exchange follows the sheet's screening, is a single point on HSE06's structure. X_Y is X on a site of Y, v a vacancy, ad an adatom and i an interstitial. The levels missed their lab check, by about 15% of the gap against 12 that were measured on substrates, and ordered those no better than chance. HSE06's type of doping was right in 24 of 26 cases. No formation energy was checked against a measurement."], "members": [{"member": "Zr_S in MoS₂", "HSE06": 2.05, "r²SCAN+rVV10": 2.19, "rev-vdW-DF2": 2.24}, {"member": "Zr_S in WS₂", "HSE06": 2.71, "r²SCAN+rVV10": 2.77, "rev-vdW-DF2": 2.79}, {"member": "Zr_Se in WSe₂", "HSE06": 2.52, "r²SCAN+rVV10": 2.52, "rev-vdW-DF2": 2.48}, {"member": "Zr_Se in MoSe₂", "HSE06": 2.05, "r²SCAN+rVV10": 2.13, "rev-vdW-DF2": 2.11}, {"member": "Zr_Te in MoTe₂", "HSE06": 1.64, "r²SCAN+rVV10": 1.7, "rev-vdW-DF2": 1.66}, {"member": "Zr_N in h-BN", "note": "At the charge 0 the same atoms were 0.8 eV lower as another defect, in HSE06, which isn't counted. The defect bends or strains the whole cell, so its energies depend on the cell's size, and a substrate would change them.", "HSE06": 10.1, "r²SCAN+rVV10": 10.3, "rev-vdW-DF2": 9.89}, {"member": "Zr_Se in InSe", "note": "At the charge 0 the same atoms were 1.1 eV lower as another defect, in HSE06, which isn't counted.", "HSE06": 4.07, "r²SCAN+rVV10": 4.04, "rev-vdW-DF2": 3.62}, {"member": "Zr_S in HfS₂", "HSE06": 4.96, "r²SCAN+rVV10": 4.95, "rev-vdW-DF2": 4.55}, {"member": "Zr_S in ZrS₂", "note": "The defect overlaps its images, so this value depends on the cell's size. In r²SCAN+rVV10 it moves by +0.16 eV from Γ to the zone's boundary. In r²SCAN+rVV10, rev-vdW-DF2 and r²SCAN+rVV10 in the large cell a carrier spreads over the cell, unlike in HSE06. At the charge 0, r²SCAN+rVV10 has another shape or spin than HSE06, and rev-vdW-DF2 starts from that. At the charge 0 the same atoms were 1.2 eV lower as another defect, in HSE06, which isn't counted.", "HSE06": 4.27, "r²SCAN+rVV10": 4.26, "rev-vdW-DF2": 3.7}, {"member": "Zr_Se in ZrSe₂", "note": "A carrier spreads over the cell, so this value depends on the cell's size. In r²SCAN+rVV10 it moves by +0.33 eV from Γ to the zone's boundary. At the charge 0 the same atoms were 0.9 eV lower as another defect, in HSE06, which isn't counted.", "HSE06": 4.09, "r²SCAN+rVV10": 4.03, "rev-vdW-DF2": 3.25}, {"member": "Zr_Se in PtSe₂", "note": "The defect overlaps its images, so this value depends on the cell's size. In r²SCAN+rVV10 it moves by +0.24 eV from Γ to the zone's boundary. At the charge 0 the same atoms were 1.3 eV lower as another defect, in HSE06, which isn't counted.", "HSE06": 0.38, "r²SCAN+rVV10": 0.39, "rev-vdW-DF2": 0.45}, {"member": "Zr_S in SnS₂", "note": "At the charge 0, r²SCAN+rVV10 has another shape or spin than HSE06, and rev-vdW-DF2 starts from that. At the charge 0 the same atoms were 2.4 eV lower as another defect, in HSE06, which isn't counted. The defect bends or strains the whole cell, so its energies depend on the cell's size, and a substrate would change them.", "HSE06": 1.05, "r²SCAN+rVV10": 1.52, "rev-vdW-DF2": 0.98}, {"member": "Zr_Cl in ZrNCl", "note": "A carrier spreads over the cell, so this value depends on the cell's size. In r²SCAN+rVV10 it moves by +0.40 eV from Γ to the zone's boundary.", "HSE06": 6.31, "r²SCAN+rVV10": 6.69, "rev-vdW-DF2": 6.08}, {"member": "Zr_N in ZrNCl", "note": "A carrier spreads over the cell, so this value depends on the cell's size. In r²SCAN+rVV10 it moves by +0.16 eV from Γ to the zone's boundary. At the charge 0 the same atoms were 2.3 eV lower as another defect, in HSE06, which isn't counted.", "HSE06": 8.16, "r²SCAN+rVV10": 8.11, "rev-vdW-DF2": 7.41}], "agreement": {"margin": 0.1, "all methods": {"on_each_member's_sign": {"agree": 14, "disagree": 0}, "on_each_pair's_order": {"agree": 88, "disagree": 0, "too_close_to_tell": 3}}, "r²SCAN+rVV10 against HSE06": {"on_each_member's_sign": {"agree": 14, "disagree": 0}, "on_each_pair's_order": {"agree": 89, "disagree": 0, "too_close_to_tell": 2}, "mean_difference": 0.0886, "mean_absolute_difference_as_percent_of_the_mean_size": 2.9, "mean_absolute_difference_in_changes_between_members_as_percent_of_their_mean_size": 5.4}, "rev-vdW-DF2 against HSE06": {"on_each_member's_sign": {"agree": 14, "disagree": 0}, "on_each_pair's_order": {"agree": 88, "disagree": 0, "too_close_to_tell": 3}, "mean_difference": -0.225, "mean_absolute_difference_as_percent_of_the_mean_size": 7.3, "mean_absolute_difference_in_changes_between_members_as_percent_of_their_mean_size": 12.2}}}, {"quantity": "the (+1/0) level, in eV above the middle of each method's own gap", "methods_and_checks": ["Plane-wave DFT, of single defects or pairs in free-standing monolayers, in cells of 72 to 252 sites at Γ, with no spin–orbit coupling. Each charge's lowest shape and spin was searched for, and charged cells are corrected to a lone defect. HSE06, r²SCAN+rVV10 and rev-vdW-DF2 are relaxed on their own lattices. The screened hybrid, whose exact exchange follows the sheet's screening, is a single point on HSE06's structure. X_Y is X on a site of Y, v a vacancy, ad an adatom and i an interstitial. The levels missed their lab check, by about 15% of the gap against 12 that were measured on substrates, and ordered those no better than chance. HSE06's type of doping was right in 24 of 26 cases. No formation energy was checked against a measurement."], "members": [{"member": "Zr_S in MoS₂", "note": "HSE06's gap is 2.22 eV.", "HSE06": -0.77, "screened hybrid": -0.74, "r²SCAN+rVV10": -0.74, "rev-vdW-DF2": -0.78}, {"member": "Zr_S in WS₂", "note": "HSE06's gap is 2.36 eV.", "HSE06": -0.89, "screened hybrid": -0.86, "r²SCAN+rVV10": -0.85, "rev-vdW-DF2": -0.88}, {"member": "Zr_Se in WSe₂", "note": "HSE06's gap is 2.08 eV.", "HSE06": -0.91, "screened hybrid": -0.87, "r²SCAN+rVV10": -0.85, "rev-vdW-DF2": -0.86}, {"member": "Zr_Se in MoSe₂", "note": "HSE06's gap is 1.98 eV.", "HSE06": -0.8, "screened hybrid": -0.76, "r²SCAN+rVV10": -0.75, "rev-vdW-DF2": -0.78}, {"member": "Zr_Te in MoTe₂", "note": "HSE06's gap is 1.57 eV.", "HSE06": -0.68, "screened hybrid": -0.61, "r²SCAN+rVV10": -0.62, "rev-vdW-DF2": -0.62}, {"member": "Zr_N in h-BN", "note": "HSE06's gap is 5.67 eV. At the charge +1 the same atoms were 0.6 eV lower as another defect, in r²SCAN+rVV10's rough search, which isn't counted. At the charge 0 the same atoms were 0.8 eV lower as another defect, in HSE06, which isn't counted.", "HSE06": -1.1, "screened hybrid": -0.89, "r²SCAN+rVV10": -1.4, "rev-vdW-DF2": -1.27}, {"member": "Zr_Se in InSe", "note": "HSE06's gap is 2.27 eV. At the charge 0 the same atoms were 1.1 eV lower as another defect, in HSE06, which isn't counted.", "HSE06": -0.22, "screened hybrid": -0.17, "r²SCAN+rVV10": -0.31}, {"member": "Zr_S in HfS₂", "note": "HSE06's gap is 2.18 eV.", "HSE06": 0.57, "screened hybrid": 0.57, "r²SCAN+rVV10": 0.44, "rev-vdW-DF2": 0.24}, {"member": "Zr_S in ZrS₂", "note": "HSE06's gap is 2.05 eV. In r²SCAN+rVV10, rev-vdW-DF2, r²SCAN+rVV10 with spin–orbit coupling and r²SCAN+rVV10 in the large cell a carrier spreads over the cell, unlike in HSE06. At the charge 0, r²SCAN+rVV10 has another shape or spin than HSE06, and rev-vdW-DF2 starts from that. At the charge 0 the same atoms were 1.2 eV lower as another defect, in HSE06, which isn't counted.", "HSE06": 0.74, "screened hybrid": 0.74, "r²SCAN+rVV10": 0.52, "rev-vdW-DF2": 0.23}, {"member": "Zr_Se in ZrSe₂", "note": "HSE06's gap is 1.21 eV. A carrier spreads over the cell, so this is a shallow, band-like level whose depth is mostly set by the cell's size, above all in the screened hybrid. In r²SCAN+rVV10 it moves by +0.01 eV from Γ to the zone's boundary. At the charge +1 the same atoms were 0.4 eV lower as another defect, in r²SCAN+rVV10's rough search, which isn't counted. At the charge 0 the same atoms were 0.9 eV lower as another defect, in HSE06, which isn't counted.", "HSE06": 0.44, "screened hybrid": 0.42, "r²SCAN+rVV10": 0.29, "rev-vdW-DF2": 0.1}, {"member": "Zr_Se in PtSe₂", "note": "HSE06's gap is 1.98 eV. At the charge 0 the same atoms were 1.3 eV lower as another defect, in HSE06, which isn't counted.", "HSE06": -1.1, "screened hybrid": -1.01, "r²SCAN+rVV10": -0.98, "rev-vdW-DF2": -0.87}, {"member": "Zr_S in SnS₂", "note": "HSE06's gap is 2.52 eV. At the charge +1, r²SCAN+rVV10 has another shape or spin than HSE06, and rev-vdW-DF2 starts from that. At the charge 0, r²SCAN+rVV10 has another shape or spin than HSE06, and rev-vdW-DF2 starts from that. At the charge +1 the same atoms were 0.3 eV lower as another defect, in HSE06, which isn't counted. At the charge 0 the same atoms were 2.4 eV lower as another defect, in HSE06, which isn't counted.", "HSE06": 0.28, "screened hybrid": 0.33, "r²SCAN+rVV10": 0.26, "rev-vdW-DF2": 0.38}, {"member": "Zr_Cl in ZrNCl", "note": "HSE06's gap is 2.89 eV. A carrier spreads over the cell, so this is a shallow, band-like level whose depth is mostly set by the cell's size, above all in the screened hybrid. In r²SCAN+rVV10 it moves by +0.14 eV from Γ to the zone's boundary. At the charge +1, r²SCAN+rVV10 has another shape or spin than HSE06, and rev-vdW-DF2 starts from that.", "HSE06": 1.1, "screened hybrid": 1.17, "r²SCAN+rVV10": 0.75, "rev-vdW-DF2": 0.54}, {"member": "Zr_N in ZrNCl", "note": "HSE06's gap is 2.89 eV. A carrier spreads over the cell, so this is a shallow, band-like level whose depth is mostly set by the cell's size, above all in the screened hybrid. In r²SCAN+rVV10 it moves by +0.16 eV from Γ to the zone's boundary. At the charge 0 the same atoms were 2.3 eV lower as another defect, in HSE06, which isn't counted.", "HSE06": 1.05, "screened hybrid": 1.13, "r²SCAN+rVV10": 0.78, "rev-vdW-DF2": 0.64}], "agreement": {"margin": 0.1, "all methods": {"on_each_member's_sign": {"agree": 13, "disagree": 0, "too_close_to_tell": 1}, "on_each_pair's_order": {"agree": 72, "disagree": 4, "too_close_to_tell": 15}}, "screened hybrid against HSE06": {"on_each_member's_sign": {"agree": 14, "disagree": 0}, "on_each_pair's_order": {"agree": 82, "disagree": 0, "too_close_to_tell": 9}, "mean_difference": 0.0529, "mean_absolute_difference_as_percent_of_the_mean_size": 7.3, "mean_absolute_difference_in_changes_between_members_as_percent_of_their_mean_size": 6.0}, "r²SCAN+rVV10 against HSE06": {"on_each_member's_sign": {"agree": 14, "disagree": 0}, "on_each_pair's_order": {"agree": 82, "disagree": 0, "too_close_to_tell": 9}, "mean_difference": -0.0836, "mean_absolute_difference_as_percent_of_the_mean_size": 17.7, "mean_absolute_difference_in_changes_between_members_as_percent_of_their_mean_size": 18.9}, "rev-vdW-DF2 against HSE06": {"on_each_member's_sign": {"agree": 12, "disagree": 0, "too_close_to_tell": 1}, "on_each_pair's_order": {"agree": 61, "disagree": 3, "too_close_to_tell": 14}, "mean_difference": -0.143, "mean_absolute_difference_as_percent_of_the_mean_size": 26.8, "mean_absolute_difference_in_changes_between_members_as_percent_of_their_mean_size": 30.5}}}, {"quantity": "the (0/-1) level, in eV above the middle of each method's own gap", "methods_and_checks": ["Plane-wave DFT, of single defects or pairs in free-standing monolayers, in cells of 72 to 252 sites at Γ, with no spin–orbit coupling. Each charge's lowest shape and spin was searched for, and charged cells are corrected to a lone defect. HSE06, r²SCAN+rVV10 and rev-vdW-DF2 are relaxed on their own lattices. The screened hybrid, whose exact exchange follows the sheet's screening, is a single point on HSE06's structure. X_Y is X on a site of Y, v a vacancy, ad an adatom and i an interstitial. The levels missed their lab check, by about 15% of the gap against 12 that were measured on substrates, and ordered those no better than chance. HSE06's type of doping was right in 24 of 26 cases. No formation energy was checked against a measurement."], "members": [{"member": "Zr_S in MoS₂", "note": "HSE06's gap is 2.22 eV.", "HSE06": 1.37, "screened hybrid": 1.38, "rev-vdW-DF2": 1.24}, {"member": "Zr_S in WS₂", "note": "HSE06's gap is 2.36 eV.", "HSE06": 1.54, "screened hybrid": 1.5, "rev-vdW-DF2": 1.27}, {"member": "Zr_Se in WSe₂", "note": "HSE06's gap is 2.08 eV.", "HSE06": 1.3, "screened hybrid": 1.28}, {"member": "Zr_Se in MoSe₂", "note": "HSE06's gap is 1.98 eV. In HSE06 and the screened hybrid the perfect sheet's own level for trapped electrons is deeper than this one or within 0.2 eV of it, so in this step the defect holds them little better, if at all.", "HSE06": 1.19, "screened hybrid": 1.23}, {"member": "Zr_Te in MoTe₂", "note": "HSE06's gap is 1.57 eV. In the screened hybrid the perfect sheet's own level for trapped electrons is deeper than this one or within 0.2 eV of it, so in this step the defect holds them little better, if at all.", "HSE06": 0.63, "screened hybrid": 0.79, "r²SCAN+rVV10": 0.72, "rev-vdW-DF2": 0.83}, {"member": "Zr_N in h-BN", "note": "HSE06's gap is 5.67 eV. At the charge 0 the same atoms were 0.8 eV lower as another defect, in HSE06, which isn't counted.", "HSE06": 1.45, "screened hybrid": 1.75, "r²SCAN+rVV10": 1.17, "rev-vdW-DF2": 1.15}, {"member": "Zr_Se in InSe", "note": "HSE06's gap is 2.27 eV. At the charge 0 the same atoms were 1.1 eV lower as another defect, in HSE06, which isn't counted.", "HSE06": 0.99, "screened hybrid": 0.94, "r²SCAN+rVV10": 0.88, "rev-vdW-DF2": 0.96}, {"member": "Zr_S in HfS₂", "note": "HSE06's gap is 2.18 eV. The defect overlaps its images, so this value depends on the cell's size. In r²SCAN+rVV10 it moves by +0.14 eV from Γ to the zone's boundary.", "HSE06": 1.02, "screened hybrid": 1.05, "r²SCAN+rVV10": 0.88, "rev-vdW-DF2": 0.58}, {"member": "Zr_S in ZrS₂", "note": "HSE06's gap is 2.05 eV. In r²SCAN+rVV10, rev-vdW-DF2, r²SCAN+rVV10 with spin–orbit coupling and r²SCAN+rVV10 in the large cell a carrier spreads over the cell, unlike in HSE06. At the charge 0, r²SCAN+rVV10 has another shape or spin than HSE06, and rev-vdW-DF2 starts from that. At the charge 0 the same atoms were 1.2 eV lower as another defect, in HSE06, which isn't counted.", "HSE06": 1.0, "screened hybrid": 0.89, "r²SCAN+rVV10": 0.92, "rev-vdW-DF2": 0.81}, {"member": "Zr_Se in ZrSe₂", "note": "HSE06's gap is 1.21 eV. A carrier spreads over the cell at one of the two charges, so this value depends on the cell's size. In r²SCAN+rVV10 it moves by +0.01 eV from Γ to the zone's boundary. At the charge -1 the carrier is lower when spread over the cell in HSE06 and r²SCAN+rVV10, where a higher state that holds it is counted. At the charge 0 the same atoms were 0.9 eV lower as another defect, in HSE06, which isn't counted.", "HSE06": 0.74, "screened hybrid": 0.66, "r²SCAN+rVV10": 0.67}, {"member": "Zr_Se in PtSe₂", "note": "HSE06's gap is 1.98 eV. At the charge 0 the same atoms were 1.3 eV lower as another defect, in HSE06, which isn't counted.", "HSE06": 0.53, "screened hybrid": 0.6, "r²SCAN+rVV10": 0.68, "rev-vdW-DF2": 0.65}, {"member": "Zr_S in SnS₂", "note": "HSE06's gap is 2.52 eV. At the charge 0, r²SCAN+rVV10 has another shape or spin than HSE06, and rev-vdW-DF2 starts from that. At the charge 0 the same atoms were 2.4 eV lower as another defect, in HSE06, which isn't counted. At the charge -1 the same atoms were 0.3 eV lower as another defect, in r²SCAN+rVV10's rough search, which isn't counted.", "HSE06": 1.48, "screened hybrid": 1.32, "r²SCAN+rVV10": 1.06, "rev-vdW-DF2": 0.93}, {"member": "Zr_Cl in ZrNCl", "note": "No such level was found in or near the gap."}, {"member": "Zr_N in ZrNCl", "note": "HSE06's gap is 2.89 eV. A carrier spreads over the cell at one of the two charges, so this value depends on the cell's size. In r²SCAN+rVV10 it moves by -0.13 eV from Γ to the zone's boundary. At the charge -1 the carrier is lower when spread over the cell in HSE06 and r²SCAN+rVV10, where a higher state that holds it is counted. At the charge 0 the same atoms were 2.3 eV lower as another defect, in HSE06, which isn't counted.", "HSE06": 1.92, "screened hybrid": 1.96, "r²SCAN+rVV10": 1.86, "rev-vdW-DF2": 1.67}], "agreement": {"margin": 0.1, "all methods": {"on_each_member's_sign": {"agree": 13, "disagree": 0}, "on_each_pair's_order": {"agree": 57, "disagree": 6, "too_close_to_tell": 15}}, "screened hybrid against HSE06": {"on_each_member's_sign": {"agree": 13, "disagree": 0}, "on_each_pair's_order": {"agree": 62, "disagree": 1, "too_close_to_tell": 15}, "mean_difference": 0.0146, "mean_absolute_difference_as_percent_of_the_mean_size": 7.3, "mean_absolute_difference_in_changes_between_members_as_percent_of_their_mean_size": 28.4}, "rev-vdW-DF2 against HSE06": {"on_each_member's_sign": {"agree": 10, "disagree": 0}, "on_each_pair's_order": {"agree": 30, "disagree": 2, "too_close_to_tell": 13}, "mean_difference": -0.184, "mean_absolute_difference_as_percent_of_the_mean_size": 20.8, "mean_absolute_difference_in_changes_between_members_as_percent_of_their_mean_size": 54.3}, "r²SCAN+rVV10 against HSE06": {"on_each_member's_sign": {"agree": 9, "disagree": 0}, "on_each_pair's_order": {"agree": 29, "disagree": 0, "too_close_to_tell": 7}, "mean_difference": -0.102, "mean_absolute_difference_as_percent_of_the_mean_size": 14.3, "mean_absolute_difference_in_changes_between_members_as_percent_of_their_mean_size": 37.6}}}]}